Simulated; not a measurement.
{"formula": "NiGa2S4", "space_group": "P-3m1", "property": "magnetic ground state among collinear orders", "method": {"name": "r²SCAN+rVV10", "program": "dft", "known_error": "On insulators without a U in our tests, it told rightly whether a magnet has a net moment or is an antiferromagnet in 124 of 135, missed measured ordered moments by 0.4 μB on average, and gave an order to 9 of 22 that really have none."}, "notes": ["The moments are spins alone, and a site's is that within a sphere whose radius is about 0.4 of its atom's shortest bond.", "A label such as S1 counts that element's sites, in the structure's order.", "Without a U, the gap in r²SCAN+rVV10 of a compound with moments on an open d shell can be several times too narrow."], "caution": "Some of these results are doubtful; see the notes after them.", "values": {"magnetic_order": "antiferromagnetic", "kind_of_order_is_decided_in_this_method": true, "net_moment_μB_per_formula_unit": 0.0, "site_moments_μB": {"Ni": [1.41, -1.41], "S1": [0.15, -0.15, 0.05, -0.05]}, "list_of_orders": [{"order": "the ground state's order (spins opposed in 1/3 of the Ni–Ni pairs at 3.61 Å, 2/3 at 6.26 Å and none at 12.01 Å)", "energy_meV_per_magnetic_atom": -7.9}, {"order": "spins opposed in 2/3 of the Ni–Ni pairs at 3.61 Å, 1/3 at 6.26 Å and none at 12.01 Å", "energy_meV_per_magnetic_atom": -6.0}, {"order": "spins opposed in none of the Ni–Ni pairs at 3.61 Å, none at 6.26 Å and all at 12.01 Å", "energy_meV_per_magnetic_atom": -0.2}, {"order": "parallel spins", "energy_meV_per_magnetic_atom": 0}]}, "structure": {"cell": {"a": 3.612, "c": 12.022}, "sites": [["Ni", "1a", 0, 0, 0], ["Ga", "2d", "1/3", "2/3", 0.2818], ["S", "2d", "1/3", "2/3", 0.0991], ["S", "2d", "1/3", "2/3", 0.6327]], "relaxed_in": "r²SCAN+rVV10", "starting_structure": "a calculated one from the Materials Project"}, "ground_state": {"method": "r²SCAN+rVV10", "program": "dft", "energy_above_hull_meV_per_atom": 0}, "notes_on_the_results": {"notes": ["By their coarse meshes of k-points, the list's energies can be several meV off.", "Learned potentials relaxed some other structures of this formula and put them higher, and DFT didn't calculate them, so one may still be lower.", "Spins are opposed in 1/3 of the Ni–Ni pairs at 3.61 Å. The spins form (100) layers 3.1 Å apart, two up and two down.", "This is the lowest state found from seven collinear starts. The list's distances and energies, per Ni, are from rougher runs with fewer k-points, on the structure relaxed from parallel spins. With the two compared states relaxed and with the full k-points, this state lies 10.0 meV per Ni below parallel spins. In rougher runs, whose k-points may differ, another magnetic order has nearly the lowest one's energy, and a gap in r²SCAN+rVV10 that is about 0.4 eV wider. The list leaves out further states, from +5.1 up.", "In its magnetic order, a distortion shifts atoms by up to 0.02 Å, which is averaged out in the structure that is given. Before that averaging, Ni has 6 S (1 at 2.38, 2 at 2.40 and 3 at 2.41 Å)."]}}